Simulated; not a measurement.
{"subject": "A step of wet etching: the Si–N bond of Si(NH₂)₂(OH)–NHSiH₃, attacked in water by H₃PO₄ with H₃O⁺, with 3 further water molecules", "context": "The cluster is a free molecule that stands for one site of silicon nitride, with no lattice to hold it. The etchant is met in hot phosphoric acid. Clusters and etchants are crossed systematically, so this needn't be a workable etch, and one step's rate isn't a film's etch rate.", "cluster_smiles": "N[Si:1](N)(O)[NH:2][SiH3]", "etchant_smiles": "[OH:3]P(O)(O)=O.[OH3+]", "numbered_atoms": "1 is the centre, 2 leaves it, and 3 or an atom like it attacks. Protons on N, O, S and halogens are free to move, so the names are of the starting forms.", "total_charge": 1, "method": {"search": "A learned potential (OrbMol-v2), with a correction for the solvent that we fitted to DFT, searched at random for the complexes, intermediates and saddles, with protons passing directly or by way of the other molecules. It kept only paths on which the named etchant breaks the named bond, though a water may bind the centre too, and which leave the cluster's other bonds whole. So an attack by another of the molecules, on another bond or on a capping group may be faster. Most of that search ran on a quicker network that we taught to copy the potential, which then refined the lowest. All structures are closed shells, so no path by way of radicals, or of the solid's own electrons and holes, was searched.", "structures_and_vibrations": "B3LYP-D4 in PySCF, in a C-PCM continuum of water with SMD's radii (but at least 2 Å for metals), then converged the lowest candidates, followed each saddle downhill to both its ends by relaxations in short steps, and gave the vibrations, by differences of its forces. Its basis is def2-SVP on H to F, and def2-TZVP on heavier atoms without the main groups' f functions, with diffuse functions on N, chalcogens and halogens. Every structure, vibration and energy here is from DFT or beyond. ", "energies": "Final energies are single points by PySCF, in the def2-TZVPD basis with density fitting, in SMD's continuum of water at 25 °C, with SMD18's radii for Br and I and at least 2 Å for each metal. Elements past Kr have def2's scalar-relativistic core potentials, and there is no other relativity, no spin–orbit coupling and no counterpoise correction. The second continuum is C-PCM, with 1.2 times the van der Waals radii (1.32 Å for H, and at least 2.4 Å for metals) and no surface tensions. The values in a vacuum are on the same structures. There most ions with two or more negative charges don't bind their last electrons, which only the basis holds in. CCSD(T) is a composite estimate of its basis limit in a vacuum, with ωB97M-V's solvation energy added: Hartree–Fock in quadruple zeta, MP2's correlation extrapolated from triple and quadruple zeta (both by PySCF), and Psi4's DLPNO-CCSD(T) less its local MP2 in triple zeta, with its normal cut-offs, but for a tight one on pairs and looser ones on triples. The bases are jun-cc-pV(n+d)Z for H, B to F and Al to Cl, cc-pwCVnZ for the d block, and aug-cc-pwCVnZ less its highest diffuse shell for the heavier p block, with core potentials from Cu on. The d block's outer cores and the heavier p block's d shells are correlated, and other cores are frozen. On 14 small reactions of ours, the local approximation was 0.014 eV (0.6% of their mean size) from canonical CCSD(T) on average, and at most 0.04 eV (3%), and bound every complex a little too weakly.", "charges_and_bond_orders": "Charges, Wiberg's bond orders (both in intrinsic atomic orbitals) and frontier levels are ωB97M-V's in SMD. Atoms are numbered by their lines in that point's own structure, and angles are in degrees.", "free_energies": "A free energy adds to each method's energy the zero-point and thermal terms of a rigid rotor and harmonic oscillator, with Grimme's free-rotor entropy for soft modes, at 1 mol/L. Each state is the lowest arrangement that was found for it, with no symmetry number or entropy of conformers, so values are for one bond. Changes of conformer and of hydrogen bonds, the moves of protons away from an intermediate's centre or within the reactants' and products' complexes, and a metal's uptake of water are all taken to be fast.", "barriers_and_rates": "The barrier is the largest rise in free energy along the path, from the separate reactants, their complex, or any intermediate that is reached before that rise's top. B3LYP-D4, with estimated thermal terms, judges which minima off the path are so reached. But where such a minimum seemed deep enough to raise the barrier, and its way in lay within about 30 kJ/mol of that top, ωB97M-V at 25 °C settles it for all methods. Every method's barrier is along the path that is lowest by ωB97M-V, which needn't be its own lowest. Rates are Eyring's, with no tunnelling or recrossing. The continuum is that of pure water at 25 °C at every temperature, which is a rough stand-in for a hot or concentrated bath, and its own entropy is counted in the energy. Bringing molecules together costs a gas's entropy here, so a barrier from the separate reactants probably grows too fast with temperature, by roughly 15 kJ/mol in 100 K, and these rates give no reliable activation energy."}, "known_errors": "These calculations missed their check against measurements, in every method. On 31 measured rates of molecules in water, ωB97M-V's barriers are 13 kJ/mol (17%) off on average, which is over a hundredfold in rate. It orders 49 of 53 clearly different pairs of molecules' rates rightly, but its differences are about as far off as the measured ones are large. Against 19 etch rates of Si, Ge and their compounds, each taken as one site's barrier, it's 27 kJ/mol (30%) off, and orders only 16 of 21 clear pairs rightly, so it doesn't predict selectivities. Its 22 activation energies are 30 kJ/mol (51%) too low on average. No molecule tested an oxidation, fluoride's attack on Si, or any bond of Si or Ge but Si–O, and nothing tested HfO₂, ZrO₂, a low-k film or any III–V compound but AlN. For Si–N bonds, ωB97M-V's barriers are 38 kJ/mol (40%) too low on average against six etch rates of silicon nitride, and they wrongly make it faster than silica in dilute HF. In our own tests, three new searches in place of the one, with an earlier and less thorough way of following them up, moved 102 barriers by 4 kJ/mol (6%) on average, 13 of them by over 10, and by at most 26. Converging and vibrating the structures again in a triple-zeta basis on every atom moved 21 smaller cases' barriers by 1.2 kJ/mol (1.4%) on average, and by at most 4. The forces leave out the grid's response. Adding it, on a finer grid, moved 34 structures' free energies by 0.3 kJ/mol on average (0.4% of a typical barrier), and by at most 3.", "separate_reactants": {"about": "The zero of every level is the cluster alone at 1 mol/L, and the etchant together with its waters at 1 mol/L, each in the continuum. That leaves out the coming together of H₃PO₄ and H₃O⁺ from a dilute bath, whose free energy is +10 kJ/mol by ωB97M-V at 1 mol/L, from three waters round each. The etchant's waters are arranged as in a further search, for forms with fewer hydrogen bonds, whose softer vibrations lower the free energy. ", "cluster": {"centre": "Si2", "centre's_charge": 1.8, "centre's_neighbours": [{"atoms": "Si2–N5", "group": "NH(Si), which leaves", "length_ang": 1.723, "bond_order": 0.75, "charge": -1.21, "hydrogen_bonds_accepted": 0}, {"atoms": "Si2–N1", "group": "NH₂", "length_ang": 1.705, "bond_order": 0.84, "charge": -1.05, "hydrogen_bonds_accepted": 0, "angle_from_the_leaving_atom": 107}, {"atoms": "Si2–N3", "group": "NH₂", "length_ang": 1.713, "bond_order": 0.81, "charge": -1.06, "hydrogen_bonds_accepted": 0, "angle_from_the_leaving_atom": 121}, {"atoms": "Si2–O4", "group": "OH", "length_ang": 1.667, "bond_order": 0.7, "charge": -0.92, "hydrogen_bonds_accepted": 0, "angle_from_the_leaving_atom": 100}], "highest_filled_eV": -9.376, "lowest_empty_eV": 0.776}, "etchant_with_its_waters": {"molecules": "H₄PO₄⁺ + 4 H₂O", "highest_filled_eV": -12.009, "imaginary_modes_counted_as_real_per_cm": ["22i"]}}, "mechanism": "associative: the centre takes a new group, and the bond breaks afterwards", "lowest_path_found": [{"point": "the reactants' complex", "molecules": "Si₂H₁₁N₃O²⁺ + H₂PO₄⁻ + 4 H₂O", "free_energy_at_25_C_kJ_per_mol": {"ωB97M-V": -15.1, "PBE0-D3(BJ)": -31.9, "r²SCAN-D4": -26.2, "LC-ωPBE-D3(BJ)": -22.6, "ωB97M-V in C-PCM": -7.5}, "energy_without_thermal_terms_by_ωB97M-V_kJ_per_mol": -114.7, "centre": "Si2", "centre's_charge": 1.87, "centre's_neighbours": [{"atoms": "Si2–N5", "group": "NH(Si), which leaves", "length_ang": 1.675, "bond_order": 0.9, "charge": -1.19, "hydrogen_bonds_accepted": 0}, {"atoms": "Si2–N1", "group": "NH₃", "length_ang": 1.802, "bond_order": 0.59, "charge": -0.83, "hydrogen_bonds_accepted": 0, "angle_from_the_leaving_atom": 113}, {"atoms": "Si2–N3", "group": "NH₃", "length_ang": 1.815, "bond_order": 0.59, "charge": -0.81, "hydrogen_bonds_accepted": 0, "angle_from_the_leaving_atom": 109}, {"atoms": "Si2–O4", "group": "OH", "length_ang": 1.598, "bond_order": 0.89, "charge": -0.91, "hydrogen_bonds_accepted": 0, "angle_from_the_leaving_atom": 114}]}, {"point": "saddle 1", "what": "Between the two ends of its descents, Si2–O10 forms.", "unstable_mode_per_cm": "61i", "that_mode_mostly_changes": ["Si2–O10"], "free_energy_at_25_C_kJ_per_mol": {"ωB97M-V": -14.1, "PBE0-D3(BJ)": -23.6, "r²SCAN-D4": -21.7, "LC-ωPBE-D3(BJ)": -17.2, "ωB97M-V in C-PCM": -10.4}, "energy_without_thermal_terms_by_ωB97M-V_kJ_per_mol": -117.5, "centre": "Si2", "centre's_charge": 1.85, "centre's_neighbours": [{"atoms": "Si2–N5", "group": "NH(Si), which leaves", "length_ang": 1.678, "bond_order": 0.87, "charge": -1.19, "hydrogen_bonds_accepted": 0}, {"atoms": "Si2–N1", "group": "NH₃", "length_ang": 1.814, "bond_order": 0.58, "charge": -0.81, "hydrogen_bonds_accepted": 0, "angle_from_the_leaving_atom": 114}, {"atoms": "Si2–N3", "group": "NH₃", "length_ang": 1.82, "bond_order": 0.6, "charge": -0.8, "hydrogen_bonds_accepted": 0, "angle_from_the_leaving_atom": 106}, {"atoms": "Si2–O4", "group": "OH", "length_ang": 1.595, "bond_order": 0.89, "charge": -0.91, "hydrogen_bonds_accepted": 0, "angle_from_the_leaving_atom": 121}, {"atoms": "Si2–O10", "group": "O(P)", "length_ang": 2.845, "bond_order": 0.06, "charge": -1.06, "hydrogen_bonds_accepted": 1, "angle_from_the_leaving_atom": 80}]}, {"point": "intermediate 1", "what": "an adduct", "molecules": "Si₂H₁₃PN₃O₅⁺ + 4 H₂O", "free_energy_at_25_C_kJ_per_mol": {"ωB97M-V": -81.7, "PBE0-D3(BJ)": -88.7, "r²SCAN-D4": -87.0, "LC-ωPBE-D3(BJ)": -86.9, "ωB97M-V in C-PCM": -75.4}, "energy_without_thermal_terms_by_ωB97M-V_kJ_per_mol": -192.6, "centre": "Si2", "centre's_charge": 1.8, "centre's_neighbours": [{"atoms": "Si2–N5", "group": "NH(Si), which leaves", "length_ang": 1.716, "bond_order": 0.8, "charge": -1.18, "hydrogen_bonds_accepted": 0}, {"atoms": "Si2–N1", "group": "NH₃", "length_ang": 1.954, "bond_order": 0.47, "charge": -0.77, "hydrogen_bonds_accepted": 0, "angle_from_the_leaving_atom": 91}, {"atoms": "Si2–N3", "group": "NH₃", "length_ang": 1.945, "bond_order": 0.46, "charge": -0.76, "hydrogen_bonds_accepted": 0, "angle_from_the_leaving_atom": 94}, {"atoms": "Si2–O4", "group": "OH", "length_ang": 1.658, "bond_order": 0.74, "charge": -0.9, "hydrogen_bonds_accepted": 0, "angle_from_the_leaving_atom": 125}, {"atoms": "Si2–O7", "group": "O(P)", "length_ang": 1.691, "bond_order": 0.6, "charge": -0.97, "hydrogen_bonds_accepted": 0, "angle_from_the_leaving_atom": 121}]}, {"point": "saddle 2", "what": "Between the two ends of its descents, H21 moves from O15 to N5.", "unstable_mode_per_cm": "946i", "that_mode_mostly_changes": ["N5–H21", "O15–H21"], "free_energy_at_25_C_kJ_per_mol": {"ωB97M-V": -30.2, "PBE0-D3(BJ)": -47.3, "r²SCAN-D4": -47.3, "LC-ωPBE-D3(BJ)": -41.5, "ωB97M-V in C-PCM": -11.6}, "energy_without_thermal_terms_by_ωB97M-V_kJ_per_mol": -143.9, "centre": "Si2", "centre's_charge": 1.82, "centre's_neighbours": [{"atoms": "Si2–N5", "group": "NH(Si), which leaves", "length_ang": 1.802, "bond_order": 0.63, "charge": -1.06, "hydrogen_bonds_accepted": 1}, {"atoms": "Si2–N1", "group": "NH₃", "length_ang": 1.942, "bond_order": 0.48, "charge": -0.77, "hydrogen_bonds_accepted": 0, "angle_from_the_leaving_atom": 91}, {"atoms": "Si2–N3", "group": "NH₃", "length_ang": 1.936, "bond_order": 0.47, "charge": -0.76, "hydrogen_bonds_accepted": 0, "angle_from_the_leaving_atom": 91}, {"atoms": "Si2–O4", "group": "OH", "length_ang": 1.649, "bond_order": 0.77, "charge": -0.89, "hydrogen_bonds_accepted": 0, "angle_from_the_leaving_atom": 120}, {"atoms": "Si2–O7", "group": "O(P)", "length_ang": 1.648, "bond_order": 0.69, "charge": -0.98, "hydrogen_bonds_accepted": 0, "angle_from_the_leaving_atom": 117}], "other_changing_bonds": [{"atoms": "N5–H21", "length_ang": 1.299, "bond_order": 0.42}, {"atoms": "O15–H21", "length_ang": 1.226, "bond_order": 0.41}]}, {"point": "intermediate 2", "what": "an adduct", "molecules": "Si₂H₁₃PN₃O₅⁺ + 4 H₂O", "free_energy_at_25_C_kJ_per_mol": {"ωB97M-V": -53.7, "PBE0-D3(BJ)": -61.9, "r²SCAN-D4": -59.4, "LC-ωPBE-D3(BJ)": -61.4, "ωB97M-V in C-PCM": -41.0}, "energy_without_thermal_terms_by_ωB97M-V_kJ_per_mol": -171.6, "centre": "Si2", "centre's_charge": 1.83, "centre's_neighbours": [{"atoms": "Si2–N5", "group": "NH₂(Si), which leaves", "length_ang": 1.938, "bond_order": 0.48, "charge": -0.93, "hydrogen_bonds_accepted": 0}, {"atoms": "Si2–N1", "group": "NH₃", "length_ang": 1.854, "bond_order": 0.56, "charge": -0.79, "hydrogen_bonds_accepted": 0, "angle_from_the_leaving_atom": 89}, {"atoms": "Si2–N3", "group": "NH₃", "length_ang": 1.905, "bond_order": 0.52, "charge": -0.79, "hydrogen_bonds_accepted": 0, "angle_from_the_leaving_atom": 179}, {"atoms": "Si2–O4", "group": "OH", "length_ang": 1.642, "bond_order": 0.78, "charge": -0.88, "hydrogen_bonds_accepted": 0, "angle_from_the_leaving_atom": 87}, {"atoms": "Si2–O7", "group": "O(P)", "length_ang": 1.634, "bond_order": 0.7, "charge": -0.98, "hydrogen_bonds_accepted": 0, "angle_from_the_leaving_atom": 89}]}, {"point": "saddle 3", "what": "Between the two ends of its descents, H33 moves from N3 to O14.", "unstable_mode_per_cm": "756i", "that_mode_mostly_changes": ["N3–H33", "O14–H33"], "free_energy_at_25_C_kJ_per_mol": {"ωB97M-V": -38.3, "PBE0-D3(BJ)": -51.3, "r²SCAN-D4": -51.9, "LC-ωPBE-D3(BJ)": -47.9, "ωB97M-V in C-PCM": -24.5}, "energy_without_thermal_terms_by_ωB97M-V_kJ_per_mol": -148.0, "centre": "Si2", "centre's_charge": 1.81, "centre's_neighbours": [{"atoms": "Si2–N5", "group": "NH₂(Si), which leaves", "length_ang": 1.939, "bond_order": 0.47, "charge": -0.94, "hydrogen_bonds_accepted": 0}, {"atoms": "Si2–N1", "group": "NH₃", "length_ang": 1.938, "bond_order": 0.49, "charge": -0.77, "hydrogen_bonds_accepted": 0, "angle_from_the_leaving_atom": 180}, {"atoms": "Si2–N3", "group": "NH₂", "length_ang": 1.784, "bond_order": 0.68, "charge": -0.92, "hydrogen_bonds_accepted": 1, "angle_from_the_leaving_atom": 91}, {"atoms": "Si2–O4", "group": "OH", "length_ang": 1.65, "bond_order": 0.77, "charge": -0.88, "hydrogen_bonds_accepted": 0, "angle_from_the_leaving_atom": 87}, {"atoms": "Si2–O10", "group": "O(P)", "length_ang": 1.659, "bond_order": 0.66, "charge": -0.98, "hydrogen_bonds_accepted": 0, "angle_from_the_leaving_atom": 89}], "other_changing_bonds": [{"atoms": "N3–H33", "length_ang": 1.367, "bond_order": 0.37}, {"atoms": "O14–H33", "length_ang": 1.169, "bond_order": 0.47}]}, {"point": "intermediate 3", "what": "an adduct", "molecules": "Si₂H₁₃PN₃O₅⁺ + 4 H₂O", "free_energy_at_25_C_kJ_per_mol": {"ωB97M-V": -62.7, "PBE0-D3(BJ)": -66.3, "r²SCAN-D4": -65.7, "LC-ωPBE-D3(BJ)": -66.8, "ωB97M-V in C-PCM": -59.6}, "energy_without_thermal_terms_by_ωB97M-V_kJ_per_mol": -172.1, "centre": "Si2", "centre's_charge": 1.78, "centre's_neighbours": [{"atoms": "Si2–N5", "group": "NH₂(Si), which leaves", "length_ang": 1.955, "bond_order": 0.46, "charge": -0.93, "hydrogen_bonds_accepted": 0}, {"atoms": "Si2–N1", "group": "NH₂", "length_ang": 1.696, "bond_order": 0.87, "charge": -1.03, "hydrogen_bonds_accepted": 0, "angle_from_the_leaving_atom": 91}, {"atoms": "Si2–N3", "group": "NH₃", "length_ang": 1.954, "bond_order": 0.47, "charge": -0.77, "hydrogen_bonds_accepted": 0, "angle_from_the_leaving_atom": 178}, {"atoms": "Si2–O4", "group": "OH", "length_ang": 1.662, "bond_order": 0.72, "charge": -0.89, "hydrogen_bonds_accepted": 0, "angle_from_the_leaving_atom": 86}, {"atoms": "Si2–O10", "group": "O(P)", "length_ang": 1.692, "bond_order": 0.59, "charge": -0.98, "hydrogen_bonds_accepted": 0, "angle_from_the_leaving_atom": 90}]}, {"point": "held point 1", "what": "No lower saddle was found for this part, in which Si2–N5 breaks. In its place this is the structure relaxed with Si2–N5 held apart, from which DFT falls to the bonded side when it's let go.", "force_left_on_that_bond_eV_per_ang": 0.06, "free_energy_at_25_C_kJ_per_mol": {"ωB97M-V": -32.8, "PBE0-D3(BJ)": -38.6, "r²SCAN-D4": -37.6, "LC-ωPBE-D3(BJ)": -33.2, "ωB97M-V in C-PCM": -27.5}, "energy_without_thermal_terms_by_ωB97M-V_kJ_per_mol": -121.1, "centre": "Si2", "centre's_charge": 1.89, "centre's_neighbours": [{"atoms": "Si2–N5", "group": "NH₂(Si), which leaves", "length_ang": 3.418, "bond_order": 0, "charge": -1.03, "hydrogen_bonds_accepted": 0}, {"atoms": "Si2–N1", "group": "NH₂", "length_ang": 1.7, "bond_order": 0.83, "charge": -1.02, "hydrogen_bonds_accepted": 1, "angle_from_the_leaving_atom": 69}, {"atoms": "Si2–N3", "group": "NH₃", "length_ang": 1.822, "bond_order": 0.58, "charge": -0.81, "hydrogen_bonds_accepted": 0, "angle_from_the_leaving_atom": 171}, {"atoms": "Si2–O4", "group": "OH", "length_ang": 1.601, "bond_order": 0.86, "charge": -0.91, "hydrogen_bonds_accepted": 0, "angle_from_the_leaving_atom": 84}, {"atoms": "Si2–O7", "group": "O(P)", "length_ang": 1.633, "bond_order": 0.69, "charge": -0.97, "hydrogen_bonds_accepted": 0, "angle_from_the_leaving_atom": 74}]}, {"point": "the products' complex", "molecules": "SiH₉PN₂O₆ + SiH₆N⁺ + 3 H₂O", "free_energy_at_25_C_kJ_per_mol": {"ωB97M-V": -125.7, "PBE0-D3(BJ)": -126.4, "r²SCAN-D4": -132.7, "LC-ωPBE-D3(BJ)": -128.2, "ωB97M-V in C-PCM": -117.2}, "energy_without_thermal_terms_by_ωB97M-V_kJ_per_mol": -246.2, "centre": "Si2", "centre's_charge": 1.85, "centre's_neighbours": [{"atoms": "Si2–N5", "group": "NH₃(Si), which leaves", "length_ang": 4.993, "bond_order": 0, "charge": -0.79, "hydrogen_bonds_accepted": 0}, {"atoms": "Si2–N1", "group": "NH₃", "length_ang": 1.927, "bond_order": 0.48, "charge": -0.77, "hydrogen_bonds_accepted": 0}, {"atoms": "Si2–N3", "group": "NH₃", "length_ang": 1.954, "bond_order": 0.45, "charge": -0.76, "hydrogen_bonds_accepted": 0}, {"atoms": "Si2–O4", "group": "OH", "length_ang": 1.656, "bond_order": 0.75, "charge": -0.9, "hydrogen_bonds_accepted": 0}, {"atoms": "Si2–O7", "group": "O(P)", "length_ang": 1.673, "bond_order": 0.63, "charge": -0.99, "hydrogen_bonds_accepted": 0}, {"atoms": "Si2–O12", "group": "OH", "length_ang": 1.652, "bond_order": 0.74, "charge": -0.9, "hydrogen_bonds_accepted": 1}]}], "net_reaction": {"about": "That bond's reaction with the neutral reagent, between separate molecules in the continuum with no explicit water, each at 1 mol/L but for water, which is pure. The form of N[Si](N)(O)OP(=O)(O)O that is used has NH₃(Si) and O(P) in place of the named form's NH₂(Si) and OH(P), since none was found that is clearly lower by ωB97M-V. Against eight measured equilibria, ωB97M-V's net reactions are 28 kJ/mol (109%) too favourable for the four in which HF replaces a borate's OH, and 6 (47%) off on average for the rest.", "smiles": "N[Si](N)(O)N[SiH3] + O=P(O)(O)O >> N[SiH3] + N[Si](N)(O)OP(=O)(O)O", "free_energy_at_25_C_kJ_per_mol": {"ωB97M-V": -62.8, "PBE0-D3(BJ)": -65.2, "r²SCAN-D4": -69.1, "LC-ωPBE-D3(BJ)": -65.9, "CCSD(T)": -62.4, "ωB97M-V in C-PCM": -55.9}, "energy_without_thermal_terms_by_ωB97M-V_kJ_per_mol": -71.7}, "other_saddles_or_held_points": {"about": "These are the structures' own B3LYP-D4 energies, with no thermal terms, above the reactants' complex. None is on the paths above.", "list": [{"between": ["an adduct", "an adduct"], "is_a_saddle": true, "energy_kJ_per_mol": -43.0, "changing_bonds_ang": ["O–H 1.17", "O–H 1.25"]}, {"between": ["the products' complex", "an adduct"], "is_a_saddle": true, "energy_kJ_per_mol": -30.2, "changing_bonds_ang": ["Si–N 3.13"]}, {"between": ["intermediate 2", "an adduct"], "is_a_saddle": true, "energy_kJ_per_mol": -7.9, "changing_bonds_ang": ["Si–O 2.81"]}, {"between": ["the products' complex", "intermediate 2"], "is_a_saddle": true, "energy_kJ_per_mol": -1.6, "changing_bonds_ang": ["Si–N 3.04", "N–H 2.29"]}]}, "starts_in_the_search": 9646, "series": ["Si–NHSiH₃, with NH₂ or OH on the centre, in which what changes is the number of OH groups on the centre", "Si(NH₂)₂(OH)–NHSiH₃ with each etchant"], "structures_ang": {"the separate cluster": ["N -0.468 0.579 2.081", "Si -0.015 0.574 0.437", "N 1.290 1.677 0.331", "O -1.118 1.071 -0.710", "N 0.180 -1.072 -0.034", "Si -0.251 -1.839 -1.521", "H -0.494 1.441 2.620", "H -1.112 -0.114 2.453", "H 1.650 1.953 -0.581", "H 2.042 1.643 1.017", "H -1.260 2.024 -0.802", "H 0.674 -1.667 0.631", "H -1.722 -1.955 -1.709", "H 0.326 -3.207 -1.509", "H 0.279 -1.109 -2.703"], "the reactants' complex": ["N 1.431 0.024 0.743", "Si 0.230 0.115 2.084", "N -1.290 -0.258 1.165", "O 0.535 -1.038 3.147", "N 0.115 1.644 2.757", "Si -0.624 3.139 2.214", "O -1.210 3.254 -1.798", "P -0.487 1.824 -1.803", "O -0.165 1.627 -3.343", "O 0.756 1.987 -0.975", "O -1.441 0.744 -1.330", "O 0.917 -3.423 2.191", "O 1.095 -2.525 -0.400", "O 0.558 -0.783 -4.076", "O -0.943 -1.823 -2.038", "H 1.415 -0.908 0.256", "H 2.392 0.170 1.079", "H -1.374 -1.268 0.979", "H -2.135 0.002 1.694", "H 0.719 -1.989 2.840", "H 0.628 1.733 3.640", "H -1.637 2.776 1.201", "H 0.372 4.065 1.626", "H -1.259 3.790 3.383", "H -2.066 3.276 -2.259", "H 1.237 0.777 0.011", "H -1.219 -0.903 -1.790", "H 0.997 -3.239 1.222", "H 0.151 0.705 -3.613", "H 1.797 -2.882 -0.965", "H 0.318 -2.368 -0.997", "H -1.368 0.210 0.202", "H 1.494 -0.972 -3.910", "H 0.059 -1.319 -3.414", "H 1.759 -3.832 2.447", "H -1.757 -2.331 -2.170"], "saddle 1": ["N 1.534 0.006 0.486", "Si 0.199 0.332 1.670", "N 0.633 -0.856 2.978", "O -1.173 -0.240 1.091", "N 0.282 1.851 2.377", "Si -0.484 3.375 1.972", "O -2.007 2.992 -1.652", "P -1.080 1.686 -1.620", "O -0.580 1.608 -3.121", "O 0.029 1.968 -0.652", "O -1.909 0.458 -1.276", "O 0.628 -3.394 1.928", "O 1.085 -2.527 -0.619", "O 0.616 -0.614 -3.826", "O -1.065 -1.955 -2.154", "H 1.463 -0.948 0.044", "H 2.483 0.113 0.867", "H 1.546 -0.671 3.417", "H -0.055 -0.846 3.743", "H -1.527 0.013 0.172", "H 0.861 1.902 3.220", "H -1.806 3.126 1.364", "H 0.341 4.236 1.096", "H -0.663 4.083 3.265", "H -2.788 2.916 -2.225", "H 1.401 0.709 -0.266", "H -1.472 -1.106 -1.838", "H 0.817 -3.209 0.975", "H -0.103 0.758 -3.394", "H 1.756 -2.932 -1.188", "H 0.280 -2.403 -1.186", "H 0.663 -1.858 2.615", "H 0.027 -1.258 -3.363", "H 0.508 -0.795 -4.772", "H 1.355 -3.959 2.231", "H -1.795 -2.559 -2.358"], "intermediate 1": ["N 1.944 1.492 0.655", "Si 0.983 -0.087 1.291", "N 0.148 -1.756 1.838", "O 2.201 -0.475 2.347", "N -0.395 0.857 1.684", "Si -1.856 0.593 2.587", "O 1.172 -0.748 -0.254", "P 0.435 -0.911 -1.624", "O -0.072 -2.388 -1.708", "O -0.639 0.115 -1.789", "O 1.542 -0.883 -2.721", "O 2.556 1.458 -3.032", "O -2.001 -2.682 -0.005", "O 0.501 2.591 -1.646", "O -3.214 -0.554 -1.125", "H 1.440 1.988 -0.102", "H 2.121 2.183 1.392", "H -0.696 -2.021 1.302", "H 0.816 -2.519 1.687", "H 2.955 0.124 2.446", "H -3.553 0.075 -0.471", "H -2.926 -0.049 1.782", "H -2.339 1.914 3.053", "H -1.587 -0.287 3.752", "H 2.859 1.241 0.265", "H -0.832 -2.603 -1.064", "H -0.095 1.809 -1.737", "H -2.321 -0.214 -1.375", "H 2.605 1.736 -3.960", "H 1.969 0.038 -2.884", "H -0.337 1.828 1.374", "H -2.518 -3.502 0.021", "H -0.091 -1.797 2.834", "H -0.028 3.375 -1.855", "H -2.607 -1.968 -0.340", "H 1.856 2.024 -2.619"], "saddle 2": ["N 1.596 1.416 0.756", "Si 0.708 -0.267 1.143", "N -0.098 -1.985 1.528", "O 1.689 -0.562 2.435", "N -0.865 0.578 1.383", "Si -1.640 0.668 3.005", "O 1.067 -0.773 -0.385", "P 0.601 -1.050 -1.891", "O -0.119 -2.361 -1.969", "O -0.489 0.100 -2.159", "O 1.803 -0.859 -2.765", "O 2.865 1.613 -3.011", "O -2.235 -2.745 -0.419", "O 0.623 2.457 -1.801", "O -2.544 -0.155 -0.350", "H 1.200 1.896 -0.073", "H 1.577 2.089 1.531", "H -0.929 -2.221 0.964", "H 0.589 -2.719 1.324", "H 2.377 0.072 2.684", "H -1.747 0.153 0.529", "H -1.868 -0.718 3.461", "H -2.913 1.393 2.820", "H -0.743 1.388 3.932", "H 2.586 1.260 0.533", "H -1.493 -2.711 -1.087", "H -0.128 1.037 -2.079", "H -2.024 0.041 -1.166", "H 2.977 1.803 -3.955", "H 2.520 0.680 -2.970", "H -0.792 1.548 1.049", "H -2.880 -3.396 -0.732", "H -0.357 -2.118 2.510", "H 0.218 3.281 -2.111", "H -2.593 -1.163 -0.345", "H 1.463 2.332 -2.319"], "intermediate 2": ["N -1.770 0.828 0.821", "Si -0.233 -0.143 1.185", "N -1.187 -1.776 0.959", "O 0.159 -0.464 2.748", "N 0.729 1.526 1.399", "Si 2.449 1.368 1.976", "O 0.702 -0.481 -0.112", "P 1.029 -0.733 -1.655", "O 1.683 -2.070 -1.787", "O -0.231 -0.480 -2.447", "O 2.114 0.388 -1.969", "O 1.019 2.714 -1.236", "O -2.526 -1.643 -1.582", "O -1.465 1.797 -1.781", "O 0.943 -3.647 0.354", "H -1.730 1.247 -0.150", "H -2.636 0.277 0.852", "H -1.737 -1.800 0.072", "H -0.507 -2.560 0.878", "H -0.099 -1.300 3.163", "H 0.240 2.150 2.055", "H 2.425 1.508 3.444", "H 3.201 2.472 1.345", "H 2.967 0.058 1.549", "H -1.915 1.618 1.463", "H -1.706 -1.273 -1.995", "H -1.086 0.963 -2.170", "H 0.694 -4.526 0.034", "H 1.328 3.595 -1.494", "H 1.784 1.313 -1.779", "H 0.750 2.039 0.494", "H -2.665 -2.499 -2.013", "H -1.839 -2.003 1.718", "H -2.210 2.061 -2.341", "H 1.243 -3.155 -0.450", "H 0.085 2.632 -1.548"], "saddle 3": ["N -1.370 -1.720 -0.267", "Si -0.415 -0.282 -1.149", "N 0.994 -1.361 -1.326", "O -1.607 -0.081 -2.273", "N 0.527 1.162 -2.034", "Si -0.386 2.710 -2.270", "O -0.740 0.019 2.673", "P 0.027 0.890 1.722", "O 1.532 0.795 1.761", "O -0.462 0.623 0.239", "O -0.450 2.391 1.994", "O 0.129 -2.566 2.263", "O 2.847 1.683 -0.454", "O 2.181 -1.627 0.898", "O -3.240 -0.542 1.640", "H -1.693 -2.456 -0.905", "H -2.203 -1.362 0.239", "H 0.756 -2.329 -1.563", "H 1.708 -1.066 -1.997", "H -2.412 -0.618 -2.239", "H 0.847 0.842 -2.957", "H 0.605 3.804 -2.186", "H -1.398 2.839 -1.209", "H -0.996 2.655 -3.612", "H -0.813 -2.192 0.460", "H 2.427 1.438 0.406", "H -2.407 -0.335 2.126", "H 1.511 -2.135 1.452", "H -0.215 -1.699 2.593", "H 0.167 -3.161 3.027", "H 1.404 1.367 -1.499", "H 3.051 2.627 -0.379", "H 1.661 -1.507 -0.142", "H 2.127 -0.702 1.288", "H -3.716 -1.167 2.207", "H 0.022 3.064 1.474"], "intermediate 3": ["N -0.300 2.190 -0.609", "Si -0.552 0.680 -1.340", "N 1.031 0.932 -2.458", "O -1.501 0.348 -2.663", "N -2.158 0.374 -0.269", "Si -3.181 -1.056 -0.703", "O 1.051 -0.311 1.614", "P 1.095 -1.220 0.428", "O 2.522 -1.386 -0.193", "O 0.144 -0.728 -0.711", "O 0.693 -2.696 0.723", "O 2.568 1.979 1.568", "O -1.466 -2.899 2.103", "O 3.463 0.964 -0.759", "O -1.500 -0.204 2.527", "H -0.875 2.561 0.141", "H 0.498 2.787 -0.805", "H 0.949 1.740 -3.085", "H 1.207 0.118 -3.057", "H -1.114 0.326 -3.549", "H -2.746 1.215 -0.339", "H -3.938 -1.416 0.515", "H -2.303 -2.165 -1.113", "H -4.105 -0.643 -1.774", "H -1.914 0.309 0.738", "H 2.974 -0.507 -0.441", "H -0.530 -0.123 2.363", "H 3.282 1.445 0.092", "H 2.002 1.178 1.684", "H 3.191 1.962 2.310", "H -1.342 -3.419 2.913", "H -0.163 -2.816 1.281", "H 4.402 1.091 -0.964", "H 1.898 1.067 -1.911", "H -1.688 0.287 3.340", "H -1.595 -1.964 2.403"], "held point 1": ["N -1.253 1.183 0.817", "Si 0.264 0.473 1.105", "N 1.340 1.826 1.680", "O 0.432 -0.696 2.186", "N -1.888 -1.732 -0.374", "Si -0.993 -3.193 -0.144", "O 0.974 0.004 -0.289", "P 1.763 0.324 -1.621", "O 1.155 -0.638 -2.685", "O 1.413 1.808 -1.988", "O 3.221 0.138 -1.460", "O -1.352 -0.210 -3.083", "O 3.933 1.015 1.091", "O -1.156 2.228 -1.819", "O -1.629 -1.639 3.496", "H -1.588 1.872 1.493", "H -1.290 2.003 -0.860", "H 1.188 2.708 1.172", "H 1.218 2.038 2.680", "H -0.347 -1.060 2.706", "H -1.816 -1.281 -1.289", "H -1.409 -4.335 -1.011", "H -1.169 -3.627 1.265", "H 0.438 -2.931 -0.421", "H -1.994 0.508 0.613", "H 4.576 1.738 1.043", "H 0.429 2.053 -2.000", "H -1.781 -2.565 3.243", "H -1.629 -0.197 -4.012", "H 0.156 -0.510 -2.884", "H -2.867 -1.745 -0.084", "H 3.818 0.708 0.161", "H 2.361 1.575 1.536", "H -1.445 0.715 -2.756", "H -1.515 -1.659 4.459", "H -1.556 3.100 -1.966"], "the products' complex": ["N -1.627 -1.140 -2.058", "Si -0.136 -1.950 -1.144", "N 1.322 -2.861 -0.215", "O -0.359 -3.393 -1.925", "N 0.818 2.349 1.209", "Si -0.435 3.282 2.159", "O -0.903 -1.693 0.321", "P -0.626 -0.812 1.620", "O -0.837 -1.854 2.822", "O -1.635 0.292 1.687", "O 0.827 -0.416 1.669", "O 0.846 -0.746 -1.704", "O -2.369 1.336 -0.738", "O 0.237 1.985 -1.525", "O 2.964 -0.098 -0.135", "H -1.898 -0.229 -1.633", "H -1.437 -0.963 -3.050", "H 1.691 -2.323 0.576", "H 0.994 -3.753 0.170", "H 3.162 0.840 -0.280", "H 0.646 2.352 0.173", "H -0.508 2.655 3.490", "H 0.098 4.657 2.234", "H -1.695 3.229 1.404", "H -2.471 -1.722 -2.024", "H -2.145 0.998 0.162", "H 0.848 1.330 1.470", "H 2.346 -0.113 0.627", "H -1.061 -3.478 -2.585", "H 1.715 -0.585 -1.255", "H 1.767 2.716 1.352", "H -1.541 1.760 -1.044", "H 2.113 -3.085 -0.827", "H 0.459 1.044 -1.711", "H -1.764 -2.111 2.969", "H 0.594 2.499 -2.265"]}, "run_times": ["search by a learned potential (OrbMol-v2) plus a model of solvation (36 atoms): 1,739 s on 32 vCPUs (AMD EPYC).", "convergence of saddles, with the descents to their ends, by B3LYP-D4 in C-PCM water, in PySCF, 8 runs (36 atoms): 817 to 1,570 s each on 16 vCPUs (AMD EPYC, Intel Xeon).", "relaxation of the lowest candidates by B3LYP-D4 in C-PCM water, in PySCF, 6 runs (36 atoms): 348 to 1,145 s each on 16 vCPUs (AMD EPYC, Intel Xeon).", "vibrations by B3LYP-D4 in C-PCM water, in PySCF, 9 runs (36 atoms): 1,127 to 1,778 s each on 32 vCPUs (AMD EPYC, Intel Xeon).", "def2-TZVPD single points in PySCF, in four functionals in SMD water, and in ωB97M-V also in C-PCM and a vacuum, 11 runs (36 atoms): 903 to 1,566 s each on 8 vCPUs (AMD EPYC).", "search by a learned potential (OrbMol-v2) plus a model of solvation, 6 runs (15 to 21 atoms): 66 to 1,065 s each on 16 vCPUs (AMD EPYC, Intel Xeon).", "relaxation of the lowest candidates by B3LYP-D4 in C-PCM water, in PySCF, 3 runs (7 to 15 atoms): 19 to 186 s each on 4 vCPUs (AMD EPYC).", "vibrations by B3LYP-D4 in C-PCM water, in PySCF, 6 runs (15 to 21 atoms): 123 to 357 s each on 16 vCPUs (AMD EPYC, Intel Xeon).", "relaxation of the lowest candidates by B3LYP-D4 in C-PCM water, in PySCF, 5 runs (16 to 21 atoms): 153 to 338 s each on 8 vCPUs (AMD EPYC, Intel Xeon).", "def2-TZVPD single points in PySCF, in four functionals in SMD water, and in ωB97M-V also in C-PCM and a vacuum, 8 runs (7 to 21 atoms): 45 to 501 s each on 4 vCPUs (AMD EPYC, Intel Xeon).", "search by a learned potential (OrbMol-v2) plus a model of solvation, 2 runs (7 to 8 atoms): 22 to 161 s each on 4 vCPUs (AMD EPYC).", "vibrations by B3LYP-D4 in C-PCM water, in PySCF, 2 runs (7 to 8 atoms): 32 to 79 s each on 4 vCPUs (AMD EPYC)."]}